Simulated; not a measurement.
{"formula": "TlMnScF6", "space_group": "P312", "property": "magnetic ground state among collinear orders", "method": {"name": "r²SCAN+U (U = 1.7 eV on Mn)", "program": "dft", "known_error": "On oxides and halides with a U in our tests, it told rightly whether a magnet has a net moment or is an antiferromagnet in 158 of 184, missed measured ordered moments by 0.3 μB on average, and gave an order to 10 of 11 that really have none. Its competing phases and elements may have used any of our builds. Put on one zero, their energies agreed within 0.13 meV per atom in nine of ten, but about one magnetic run in fifty ended in another state."}, "notes": ["The moments are spins alone, and a site's is that within a sphere whose radius is about 0.4 of its atom's shortest bond.", "The values with spin–orbit coupling rest on a further run, with no atom moved and the spins started along c. All the others leave it out.", "In our tests on five chlorides and bromides, the gap in r²SCAN with a U was up to 1.5 eV too narrow. We have tested no fluoride, whose gap may be several eV too narrow.", "With spin–orbit coupling a gap in r²SCAN+U is usually too narrow, so it needn't be nearer the real one than the gap without."], "caution": "Some of these results are doubtful; see the notes after them.", "structure": {"cell": {"a": 5.632, "c": 5.809}, "sites": [["Tl", "1a", 0, 0, 0], ["Mn", "1d", "1/3", "2/3", 0.5], ["Sc", "1f", "2/3", "1/3", 0.5], ["F", "6l", 0.3912, 0.0133, 0.6918]], "relaxed_in": "r²SCAN+U (U = 1.7 eV on Mn)", "starting_structure": "a calculated one from the Alexandria database"}, "values": {"magnetic_order": "ferromagnetic", "kind_of_order_is_decided_in_this_method": false, "net_moment_μB_per_formula_unit": 5.0, "magnetisation_T": 0.37, "site_moments_μB": {"Mn": 4.28}, "with_spin_orbit": {"sizes_of_spin_moments_μB": {"Mn": 4.28}, "net_spin_moment_μB_per_formula_unit": 5.0}, "without_it_on_the_same_k_points": {"sizes_of_spin_moments_μB": {"Mn": 4.28}, "net_spin_moment_μB_per_formula_unit": 5.0}, "list_of_orders": [{"order": "spins opposed in none of the Mn–Mn pairs at 5.63 Å and all at 5.81 Å", "energy_meV_per_magnetic_atom": 0.0}, {"order": "parallel spins", "energy_meV_per_magnetic_atom": 0}, {"order": "spins opposed in 2/3 of the Mn–Mn pairs at 5.63 Å and all at 5.81 Å", "energy_meV_per_magnetic_atom": 0.0}, {"order": "spins opposed in 2/3 of the Mn–Mn pairs at 5.63 Å and none at 5.81 Å", "energy_meV_per_magnetic_atom": 0.1}]}, "ground_state": {"method": "r²SCAN+U", "program": "dft", "energy_above_hull_meV_per_atom": 46}, "notes_on_the_results": {"notes": ["By their coarse meshes of k-points, the list's energies can be several meV off.", "The lowest orders that were compared lie within 1 meV per magnetic atom of each other, so in this method the crystal would order only below about 10 K, if at all, unless other pairs of spins couple more strongly.", "The magnetic order is undecided, since the lowest states are too close to rank with confidence. One of them has opposed spins and no net moment, and the values are for another.", "This is the lowest state found from four collinear starts. The list's distances and energies, per Mn, are from rougher runs with fewer k-points, on the structure relaxed from parallel spins. With the full k-points, and relaxed only where that promised a gain, the best other state lies within 0.1 meV per Mn of it. The gap depends on the order: in r²SCAN+U and on the same k-points, another state, with opposed spins and no net moment, has a gap that is 0.19 eV wider."]}}